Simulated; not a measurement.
{"property": "adsorption energy", "adsorbate": "MoF6", "adsorbate_name": "molybdenum hexafluoride", "adsorbate_formula": "F6Mo", "surface": "Ir(111), with a quarter layer of O in fcc hollows (2×2)", "series": ["Adsorption of compounds of Mo on Ir(111), with a quarter layer of O in fcc hollows (2×2), changing the ligands", "Adsorption of the compounds MF6 on Ir(111), with a quarter layer of O in fcc hollows (2×2), changing the central atom M", "Adsorption of MoF6 on metals with adsorbed O, changing the metal, with its usual cover of O"], "definition": "The energy of the slab with one adsorbate, less those of the relaxed clean slab and the free adsorbate, so that a negative one means binding. It has no zero-point, thermal or spin–orbit term.", "method": "Plane-wave PAW DFT, with a dipole correction and Gaussian smearing of 0.2 eV, extrapolated to none. r²SCAN+rVV10 relaxed the slabs at a cutoff of 570 eV with a shifted 2×2 mesh, and their energies are single points with a shifted 3×3 mesh. rev-vdW-DF2 and vdW-DF2 each relaxed the lowest structure and its references again, with no search of its own (so a looser form may be lower in it) and with the slab scaled to its own lattice, at 510 eV (570 for vdW-DF2). The free adsorbate is in a box, at Γ with 0.01 eV of smearing. The DFT code's cutoffs are the middle of a smooth edge, and its single points have its search for lower electronic states. The slab's runs have no spin, and that with the adsorbate was tested for a magnetic state.", "slab": "The slab was cut from the bulk crystal, with 4 atomic layers. The lowest 2 are held at the bulk's places. Its cell has 64 Ir and 4 O, and one adsorbate on one side, which is 0.98 per nm².", "search": "The learned potential PET-MAD with D3 and another learned potential proposed poses from 240 starts and 48 further moves. DFT took a few steps in 10 trials, and went on to relax 2. The search was for the whole molecule, and didn't look for its reactions, whose products may lie much lower. Starts were put in contact, so a barrier may lie between the gas and a structure here.", "known_errors": "This sort of face wasn't checked against measurements. On others r²SCAN+rVV10 mostly bound small adsorbates too strongly, with mean errors of 23% for atoms, radicals and CO on bare metals, 31% for other molecules there and 41% on bare conducting compounds. Against the RPA on its own structures, on Cu, Ru, Mo and TiN, r²SCAN+rVV10 bound molecules more strongly by 0.42 eV on average (44%, in 38 cases), and atoms and radicals by 0.45 eV (12%, in 17). rev-vdW-DF2 did so by 21% and 13%. In 70 random cases, two searches that were at least as thorough as this one differed by over 0.05 eV in five (by up to 1.2 eV, or about 50%), and in a sixth only one of them found a minimum with the molecule whole. So a lower structure is missed in a few per cent or more. In 25 cases, 1.3 to 2 times the area moved the energy by 0.02 eV on average (1%), and 0.19 at most. On ten metallic faces two more held layers moved CO's and O's energies by 0.06 eV on average (2%), and by 0.13 at most. ", "doubts": ["Some of these results are doubtful; see the notes after them."], "adsorption_energy_eV": {"r²SCAN+rVV10": -1.29, "rev-vdW-DF2": -0.82, "vdW-DF2": null}, "why_null": {"vdW-DF2": "It didn't keep this form in that functional. It is split into F5Mo (bonded to the surface's Ir and O) and F (bonded to the surface's Ir). Within the adsorbate 1 Mo–F bond opened. Within the slab 2 Ir–O bonds opened."}, "agreement": "The 2 functionals agree on the sign. They span 0.47 eV, or 36% of r²SCAN+rVV10's value.", "in_r²SCAN+rVV10": {"geometry": {"about": "A bond here is a distance within 0.4 Å of the sum of two covalent radii, or 0.3 Å with H.", "binding": "Its Mo is bonded to 1 O of the surface; 2 of its F are each bonded to 1 Ir of the surface. Within the slab 2 Ir–O bonds opened.", "bonds_to_the_surface": {"adsorbate Mo (which had bonds to 6 F) to surface O (which had bonds to 3 Ir)": {"ang": [1.77], "bond_index_ICOBI": [1.31]}, "adsorbate F (which had bonds to 1 Mo) to surface Ir": {"ang": [2.01], "bond_index_ICOBI": [0.31]}, "adsorbate F (which had bonds to 1 Mo) to surface Ir (which had 1 O among its neighbours)": {"ang": [2.03], "bond_index_ICOBI": [0.29]}}, "height_of_its_lowest_F_over_the_outermost_O_ang": 0.56, "its_most_changed_bonds_free_and_adsorbed_ang": {"Mo–F": [[1.829, 2.253], [1.829, 2.221], [1.829, 1.856], [1.829, 1.852]]}, "largest_move_in_the_slab_but_for_H_ang": {"O": 1.69}, "shortest_distance_to_its_periodic_images_ang": 7.25}, "parts_of_the_energy_eV": {"straining_the_slab": 1.99, "straining_the_adsorbate": 5.21, "joining_the_two_in_those_shapes": -8.49}, "rVV10's_term_within_the_whole_eV": -0.47, "bader_charges_e": {"net_on_the_adsorbate's_atoms": -0.42, "at_its_closest_bonds_before_and_after": {"adsorbate Mo (which had bonds to 6 F)": [3.25, 3.07], "surface O (which had bonds to 3 Ir)": [-0.83, -0.89], "surface Ir": [-0.06, 0.27], "adsorbate F (which had bonds to 1 Mo)": [-0.54, -0.63]}}, "dipole_of_the_free_adsorbate_debye": 0.0, "work_function_clean_and_covered_eV": [5.76, 7.08], "d_band_centre_of_the_clean_site_from_the_fermi_level_eV": {"Ir": -2.27}, "other_relaxed_structures": [{"binding": "No atom of it is within bonding distance of the surface, and it has no ordinary hydrogen bond.", "energy_from_the_same_zero_eV": -0.58}], "structure": {"about": "In Å, from the slab's nearest atom, with z along the outward normal.", "cell_ang": [[10.844, 0.0, 0.0], [-5.422, 9.391, 0.0], [0.0, 0.0, 29.0]], "adsorbate": ["Mo 0.00 -1.05 1.43", "F -0.01 0.27 2.71", "F 1.25 -2.28 0.02", "F 1.79 -0.90 1.87", "F -1.22 -2.27 0.03", "F 0.00 -2.72 2.20", "F -1.80 -0.90 1.86"], "nearest_atoms_of_the_slab": ["O 0.00 0.00 0.00", "Ir 1.37 -2.27 -1.99", "Ir -1.35 -2.29 -2.00", "O 1.39 -5.39 -0.74", "Ir -0.03 -4.64 -1.97", "O 4.09 -0.73 -0.74", "Ir 0.02 0.10 -1.98", "Ir -2.66 -4.62 -1.97", "Ir 2.80 -4.60 -1.95", "Ir 2.72 0.12 -1.97", "Ir 4.11 -2.34 -1.95", "Ir -4.02 -2.26 -2.03", "Ir -2.73 0.10 -2.04"]}}, "as_the_other_functionals_relaxed_it": {"rev-vdW-DF2": {"lattice_longer_by_percent": 0.6, "bond_from_its_Mo_to_O_ang": 1.78}}, "orbital_levels_from_the_vacuum_eV": {"about": "An empty level within 1.2 eV of the vacuum is left out.", "r²SCAN+rVV10": {"free_adsorbate": {"highest_filled": -11.13, "lowest_empty": -6.26}}}, "notes_on_the_results": {"doubts": ["It counts as whole, but has 2 Mo–F bonds stretched by over 18%, and so has gone part of the way to a reaction."]}, "runs_below": "They are those on the slab with its adsorbate, and any that ran out of memory. The references' had like inputs, and are left out with their warnings. The first steps were stopped after six on purpose, which the DFT code can call a failure.", "run_times": ["relaxations with a learned potential, and not DFT (75 atoms): 14 s on one shared H100.", "search for poses with the learned potential PET-MAD-S 1.6.0 and D3 (75 atoms): 886 s on 16 vCPUs (AMD EPYC).", "r²SCAN+rVV10 first steps from several poses in the DFT code, 3 runs (75 atoms): 394 to 892 s each on 8 vCPUs (AMD EPYC).", "r²SCAN+rVV10 relaxation (75 atoms): 219 s on 8 vCPUs (Intel Xeon).", "r²SCAN+rVV10 single point (75 atoms): 2,266 s on 16 vCPUs (Intel Xeon).", "r²SCAN+rVV10 single point (75 atoms): 924 s on 8 vCPUs (Intel Xeon).", "rev-vdW-DF2 relaxation (75 atoms): 145 s on 8 vCPUs (AMD EPYC).", "rev-vdW-DF2 single point (75 atoms): 125 s on 8 vCPUs (AMD EPYC).", "vdW-DF2 relaxation (75 atoms): 886 s on 8 vCPUs (Intel Xeon).", "vdW-DF2 single point (75 atoms): 104 s on 16 vCPUs (Intel Xeon)."]}